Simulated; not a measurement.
{"formula": "Sr5Au2N2", "space_group": "C2/m", "property": "optical response and colour of a metal", "method": {"name": "r²SCAN+rVV10", "program": "dft", "known_error": "In our tests on 21 metals, its reflectance near 633 nm missed the measured one by 4 percentage points in the median, but by 19 to 28 in copper, TiN and AuAl₂, and in an earlier test by 38 in VN."}, "notes": ["The spectrum is that of independent particles, without local fields or spin–orbit coupling. The free electrons' damping isn't calculated, but taken as 0.1 eV. The transitions between bands are smeared by 0.1 eV, and their lifetimes, which would smooth peaks and dips, are left out.", "A reflectance is a flat surface's at normal incidence, and the colour is that of its mirror reflection in daylight. They and ε are means over polarisations. The film is free-standing and has that mean ε, and the sunlight is AM1.5G. The sphere is far smaller than the wavelength, and a value for a range is a mean over photon energy. The dip is the lowest clear local minimum from 390 to 750 nm, and its place is only rough.", "r²SCAN+rVV10 puts the filled d bands of Au too high, so any transitions from them begin too low, in a true metal by some tenths of an eV.", "The lowest plasmon is taken as the first energy at which ε₁ rises through zero with an ε₂ under 2, or under 5 if that zero is sharp. The strongest peak of energy loss can lie far higher. Over 8 eV ε₁ often grazes zero, so the plasmon can be many eV wide, and another zero could have counted. Its energy hasn't been tested against measurement."], "structure": {"cell": {"a": 16.07, "b": 4.47, "c": 7.297, "beta": 94.84}, "sites": [["Sr", "2a", 0, 0, 0], ["Sr", "4i", 0.1235, 0, 0.5963], ["Sr", "4i", 0.3197, 0, 0.9323], ["Au", "4i", 0.4759, 0, 0.676], ["N", "4i", 0.1565, 0, 0.9154]], "relaxed_in": "r²SCAN+rVV10", "starting_structure": "a calculated one from the Alexandria database"}, "values": {"unscreened_plasma_energy_of_free_electrons_eV": 1.78, "least_unscreened_plasma_energy_over_polarisations_eV": 1.5, "polarisation_of_plasmon_and_onset": "in the direction in which the crystal conducts best", "lowest_plasmon_eV": 9.58, "interband_onset_eV": null, "reflectance_percent": {"450 nm": 29, "550 nm": 39, "633 nm": 39, "650 nm": 37}, "permittivity_at_633_nm": {"ε1": 3.6, "ε2": 10}, "dip_in_reflectance": {"wavelength_nm": 410, "reflectance_percent": 24}, "interband_ε2": {"0.5 eV": 23, "0.75 eV": 14, "1 eV": 10, "1.25 eV": 10, "1.5 eV": 8.0, "2 eV": 10, "3 eV": 4.6, "5 eV": 3.6}, "colour_CIELAB": {"L*": 68, "a*": 0, "b*": 12, "C*": 12}, "sunlight_absorbed_by_an_opaque_piece_percent": 63, "daylight_through_a_10_nm_film_percent": 47, "width_of_hyperbolic_range_eV": 0.0, "absorption_of_a_small_sphere_in_water_um2_per_um3": {"400 to 700 nm": 26, "700 to 1350 nm": 10}, "mean_interband_ε2_from_800_to_2500_nm": 12}, "ground_state": {"method": "r²SCAN+rVV10", "program": "dft", "energy_above_hull_meV_per_atom": 81, "magnetic_order": "none"}, "notes_on_the_results": {"notes": ["The free electrons' plasma energy is 1.78 eV (2.2 at 4° from c, 1.6 nearly perpendicular to the bc plane and 1.5 along b). The plasmon is given for light polarised in the direction in which the crystal conducts best. That polarisation's ε₁ first rises through zero at 0.47 eV, but with an ε₂ of 15 that is too damped to count as a plasmon. The lowest zero that is sharp, or has little loss, is the plasmon at 9.58 eV.", "Up to 8 eV, the mean ε₂ of the transitions between bands has a local peak of 10 at 2.0 eV. For light polarised in the direction in which the crystal conducts best, the ε₂ of the transitions between bands is already over 1 at 0.3 eV, the lowest energy that is looked at, so no onset is given. A clear window, in which it stays under 1 just above the plasmon, is looked for only where the plasmon lies under 5 eV.", "At 633 nm, by axis, ε is −0.18 + 9.2i along b, 2.6 + 8.8i along a and 8.3 + 12i perpendicular to the ab plane. Depending on the polarisation, the reflectance runs from 35 to 41%, a contrast of 6 points.", "Between 0.5 and 5 eV, a small sphere of it in water absorbs with its most prominent peak at 4.44 eV, where its cross-section for each volume is 58 μm² per μm³ and ε is −1.6 + 3.1i for the polarisation that absorbs most. The sphere's plasmon needs ε₁ near −3.5 and a small ε₂.", "From 3.62 eV to 4.84 eV, ε₁ is negative for one polarisation and positive for another, and that is the widest of several such stretches. But to count as hyperbolic it has to be larger in size than ε₂ in both, and no such range is 0.05 eV wide. Within that stretch it comes nearest at 4.36 eV, where ε is −1.9 + 3.6i at 15° from c and 2.4 + 2.7i along b."]}, "run_times": {"this_property": ["r²SCAN+rVV10 single point with independent-particle optics (9 atoms, 240 k-points, 120-point k-mesh for the optics, 146 bands, k·p interpolation between the k-points): 47 s on 16 vCPUs (AMD EPYC)."]}}